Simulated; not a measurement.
{"formula": "BaIn2(P2O7)2", "space_group": "C2/c", "property": "spin–orbit splittings at the band edges", "method": {"name": "r²SCAN with spin–orbit coupling", "program": "dft", "known_error": "In our tests on 11 semiconductors with no atom heavier than tellurium, r²SCAN's split-off energies were typically 5% under the measured ones (in Carrier and Wei, arXiv:cond-mat/0403409), while its gaps are usually too narrow, and its spin splittings have had only one test against measurement (Sakano et al., arXiv:1205.3005)."}, "notes": ["The bands, and so the gap, were made self-consistent with spin–orbit coupling, with no atom moved.", "The crystal has an inversion, which with time reversal keeps every level twofold, so no band's spins are split.", "Coordinates of k are in the reciprocal axes of the conventional cell.", "The remaining notes are on the crystal's structure and ground state.", "The gap in r²SCAN is typically 20 to 30% too narrow, by our tests."], "values": {"r²SCAN_gap_without_the_coupling_eV": 5.02, "r²SCAN_gap_with_the_coupling_eV": 5.02, "valence_top_at": "zone-boundary point k = (0, 1, 0)", "conduction_bottom_at": "Γ", "valence_spin_splitting_meV": 0, "valence_spin_splitting_coefficient_α_eV_Å": 0, "conduction_spin_splitting_meV": 0, "conduction_spin_splitting_coefficient_α_eV_Å": 0}, "structure": {"cell": {"a": 10.946, "b": 10.685, "c": 9.914, "beta": 103.54}, "sites": [["Ba", "4c", 0.25, 0.25, 0], ["In", "4a", 0, 0, 0], ["In", "4e", 0, 0.4462, 0.25], ["P", "8f", 0.0559, 0.309, 0.5605], ["P", "8f", 0.2245, 0.0449, 0.3002], ["O", "8f", 0.0158, 0.1785, 0.5941], ["O", "8f", 0.0373, 0.402, 0.9017], ["O", "8f", 0.0683, 0.3198, 0.4129], ["O", "8f", 0.1347, 0.0863, 0.1666], ["O", "8f", 0.1637, 0.0143, 0.418], ["O", "8f", 0.187, 0.4386, 0.2143], ["O", "8f", 0.1905, 0.3301, 0.6639]], "relaxed_in": "r²SCAN", "starting_structure": "a calculated one from the Materials Project"}, "ground_state": {"method": "r²SCAN", "program": "dft", "energy_above_hull_meV_per_atom": 0, "magnetic_order": "none"}, "notes_on_the_results": {"notes": ["Without the coupling, neither edge is a threefold level that lies clear of the other bands, so no split-off energy is given."]}, "run_times": {"this_property": ["r²SCAN+SOC single point with band energies (42 atoms, 18 k-points, with a search for the band edges over many further k-points): 32 s on 16 vCPUs (AMD EPYC)."]}}